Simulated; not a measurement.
{"film": "amorphous In–Ga–Zn oxide (In:Ga:Zn = 1:1:2)", "defect": "an oxygen vacancy", "method": "Plane-wave PAW DFT in VASP 6.6.1, with the potentials In_d, Ga_d_GW, Zn, O and H, at 450 eV, in a periodic amorphous cell of about 72 metal atoms, made self-consistent at the one k-point (¼, ¼, ¼). Each run begins with a rough one in PBEsol, which in a charged cell gives a BRMIX warning, as it starts from neutral atoms. Every run is a single point at a structure that r²SCAN relaxed in our DFT code, in a cell that a learned potential had quenched. A defect's structure is a minimum from a search about one site. It needn't be the lowest there, nor its charge the stable one. The cell has one defect for about 100 O, and a uniform background cancels any charge. Its O are matched to the perfect film's by the least movement, which also names any vacant site, and a distance from the defect is from the nearest of that site and its H. r²SCAN and LAK are meta-GGAs, and HSE06 is a screened hybrid. A hyperfine coupling, as ESR or ENDOR sees it, is between the cell's one unpaired electron and a nucleus, with the atoms at rest, scalar relativity and no spin–orbit coupling. It has an isotropic (Fermi contact) part and a dipolar one, and its principal values include both. The core's polarisation is included for O, and left out for the metals. The nuclear g-factors are 5.586 for ¹H, −0.758 for ¹⁷O, 1.231 for ¹¹⁵In, 1.344 for ⁶⁹Ga and 0.350 for ⁶⁷Zn, from PySCF's table. An atom's spin is that within its own sphere, so the atoms' spins add up to less than one, and H's small sphere holds only about 37% of a neutral H atom's. The spread is the share of the atoms over which the spin lies, by the participation ratio of their spins' sizes. The pattern's standard deviation is that in field of all the ESR lines together, resolved splittings included, from the couplings of all the cell's In, Ga and H, taken as those isotopes, over all directions, at a g of 2 and in a much greater field. It isn't one line's width, and where one nucleus gives most of it, ESR may see separate lines. In, Ga and Zn count as bonded to O within 2.65, 2.35 and 2.5 Å, and to H within 2.45, 2.2 and 2.25, and H to O within 1.3.", "film's_making": "The film is modelled by 8 cubic, periodic and stoichiometric cells of 162 atoms, with no surface and no hydrogen of their own. A learned potential cooled each from a melt, at 30 K/ps from 1,900 to 700 K, at no pressure. Most compositions were cooled more slowly, but those like this one then tend to crystallise. r²SCAN relaxed the cells to zero pressure, though a cube keeps a shear stress of about 1 GPa, and aged them: it put a vacancy (neutral, and +2) or a proton at each O, or a hydride beside each metal atom, relaxed, undid that and relaxed again, and kept any form that was over 0.04 eV lower with no O–O or metal–metal bond. A wider search can still find lower ones. A sputtered or ALD film isn't made so, and its structure may differ.", "known_errors": "Such a form is almost never the stable one, and many sites have none. Of about 2,100, 99% lay over the mean of the two neighbouring charges in HSE06, and a neutral H atom by 1.7 to 3.2 eV. In eight small radicals in r²SCAN, each element's largest principal values were on average within 3% of those of PySCF with all electrons. In another, whose spin lies in a p orbital of O, r²SCAN's isotropic part there was 50% too large, and HSE06's 4%. At a Zn with spin in its d shell, the core's term that is left out can exceed the isotropic coupling. In six defects' cells in r²SCAN, four k-points moved the largest isotropic coupling by at most 3%, though in three the gap closed, so a larger cell, which wasn't tried, might not hold the electron so. LAK's and HSE06's values are at r²SCAN's structure, and would differ at their own. No second code has repeated a film.", "lab_check": "Against the largest principal values at ten nuclei, of interstitial Zn in ZnSe, H in CaF₂, muonium in MgO and the radicals ZnH, GaO and InO, HSE06's median miss was 5%, with eight within 30%, which passes our bars of 15% and three quarters. r²SCAN's was 5%, and LAK's 6%. But the only Ga and In among them, in GaO and InO, were 46 and 68% too small in HSE06, 30 and 44% in r²SCAN, and 10 and 12% in LAK. We found no measured coupling of a vacancy, or in a film.", "series": "Hyperfine couplings: oxygen vacancies in amorphous In–Ga–Zn oxide (In:Ga:Zn = 1:1:2)", "cell": {"name": "cell 2, site 103", "atoms_with_no_defect": "In18 Ga18 Zn36 O90", "side_Å": 12.79, "film's_density_g/cm³": 5.67}, "charge": "+1", "metals_about_the_vacant_site_in_the_perfect_film": "InGaZn2", "atoms_within_4_Å_of_the_defect_or_described_below,_by_their_numbers_in_this_cell,_xyz_in_Å": "the vacant site: 0.00 0.00 0.00; Zn 53: -1.42 1.54 0.49; Ga 33: -1.06 -0.77 1.89; In 16: 1.84 1.69 -0.10; O 140: -2.48 0.46 -0.73; Zn 39: 0.91 -0.64 -2.42; O 86: 0.12 2.69 0.96; O 85: 2.45 0.46 1.44; Zn 52: 1.85 -1.44 1.76; O 73: 2.29 0.56 -1.82; O 88: 0.76 2.62 -1.65; O 82: 0.18 -2.34 -2.16; O 98: 0.18 -1.86 2.61; O 150: -2.38 -1.88 1.10; O 104: 2.13 -2.69 0.31; O 109: -1.70 0.34 3.20; Ga 22: 1.12 -3.45 -1.04; O 120: -2.07 3.11 -0.85; O 87: 0.32 0.61 -3.81; In 9: -3.71 -1.16 -0.44; Ga 35: -2.90 -3.25 2.24", "electrons": "one more than O²⁻, OH⁻, H⁻ and H₂ need", "spin's_spread": {"r²SCAN": 0.046, "LAK": 0.045, "HSE06": 0.039}, "atom_with_the_most_spin_in_its_sphere": {"r²SCAN": "Ga 33", "LAK": "Ga 33", "HSE06": "Ga 33"}, "nuclei,_which_are_any_H_and_the_atoms_with_the_most_spin_or_contact_density": [{"nucleus": "⁶⁹Ga of atom 33", "neighbours": "O at 1.81, 1.83 and 1.89 Å; nearest metal Zn at 2.72 Å", "from_the_defect_Å": 2.3, "in_the_perfect_film": "O at 1.80, 1.84, 1.88 and 1.89 Å; nearest metal Zn at 2.69 Å", "moved_from_there_Å": 0.56, "spin_in_s,_p_and_d": {"r²SCAN": "0.083 0.095 0.010", "LAK": "0.086 0.096 0.009", "HSE06": "0.088 0.101 0.012"}, "isotropic_coupling_MHz": {"r²SCAN": 1588, "LAK": 1655, "HSE06": 1670}, "principal_values_MHz": {"r²SCAN": [1524, 1525, 1715], "LAK": [1586, 1587, 1793], "HSE06": [1601, 1603, 1806]}}, {"nucleus": "¹⁷O of atom 109", "neighbours_(and_how_many_O_each_metal_has)": "Ga at 1.83 Å (3 O), Ga at 1.84 Å (4 O), Zn at 2.05 Å (4 O)", "from_the_defect_Å": 3.64, "in_the_perfect_film": "Ga at 1.82 Å (4 O), Ga at 1.84 Å (4 O), Zn at 2.06 Å (5 O)", "moved_from_there_Å": 1.09, "spin_in_s,_p_and_d": {"r²SCAN": "0.007 0.083 0.000", "LAK": "0.007 0.083 0.000", "HSE06": "0.008 0.082 0.000"}, "isotropic_coupling_MHz": {"r²SCAN": -61.0, "LAK": -65.2, "HSE06": -62.5}, "principal_values_MHz": {"r²SCAN": [-44.3, -44.6, -94.2], "LAK": [-49.5, -49.7, -96.4], "HSE06": [-45.5, -46.0, -96.0]}}, {"nucleus": "⁶⁷Zn of atom 53", "neighbours": "O at 1.94, 1.98, 2.17 and 2.26 Å; nearest metal Ga at 2.72 Å", "from_the_defect_Å": 2.15, "in_the_perfect_film": "O at 2.03, 2.06, 2.07, 2.09 and 2.09 Å; nearest metal Ga at 2.69 Å", "moved_from_there_Å": 0.19, "spin_in_s,_p_and_d": {"r²SCAN": "0.024 0.026 0.024", "LAK": "0.024 0.027 0.023", "HSE06": "0.027 0.028 0.021"}, "isotropic_coupling_MHz": {"r²SCAN": 109, "LAK": 104, "HSE06": 118}, "principal_values_MHz": {"r²SCAN": [99, 107, 120], "LAK": [94, 102, 117], "HSE06": [108, 115, 130]}}, {"nucleus": "¹⁷O of atom 140", "neighbours_(and_how_many_O_each_metal_has)": "Ga at 1.84 Å (4 O), Zn at 1.94 Å (4 O), In at 2.06 Å (5 O)", "from_the_defect_Å": 2.62, "in_the_perfect_film": "Ga at 1.82 Å (4 O), In at 2.03 Å (5 O), Zn at 2.03 Å (5 O)", "moved_from_there_Å": 0.25, "spin_in_s,_p_and_d": {"r²SCAN": "0.008 0.044 0.000", "LAK": "0.008 0.047 0.000", "HSE06": "0.008 0.042 0.000"}, "isotropic_coupling_MHz": {"r²SCAN": -68.7, "LAK": -71.2, "HSE06": -68.3}, "principal_values_MHz": {"r²SCAN": [-60.0, -60.2, -85.9], "LAK": [-62.6, -63.2, -87.8], "HSE06": [-59.8, -60.1, -85.1]}}, {"nucleus": "⁶⁹Ga of atom 35", "neighbours": "O at 1.82, 1.83, 1.85 and 1.88 Å; nearest metal Ga at 3.11 Å", "from_the_defect_Å": 4.9, "in_the_perfect_film": "O at 1.82, 1.83, 1.86 and 1.88 Å; nearest metal Ga at 3.15 Å", "moved_from_there_Å": 0.1, "spin_in_s,_p_and_d": {"r²SCAN": "0.002 0.002 0.001", "LAK": "0.002 0.002 0.001", "HSE06": "0.002 0.002 0.001"}, "isotropic_coupling_MHz": {"r²SCAN": 44.4, "LAK": 40.1, "HSE06": 37.7}, "principal_values_MHz": {"r²SCAN": [42.6, 42.8, 47.8], "LAK": [38.1, 38.3, 43.9], "HSE06": [35.9, 36.0, 41.2]}}, {"nucleus": "¹¹⁵In of atom 9", "neighbours": "O at 2.03, 2.05, 2.06, 2.17 and 2.37 Å; nearest metal Zn at 3.23 Å", "from_the_defect_Å": 3.92, "in_the_perfect_film": "O at 2.03, 2.05, 2.06, 2.20 and 2.27 Å; nearest metal Zn at 3.20 Å", "moved_from_there_Å": 0.14, "spin_in_s,_p_and_d": {"r²SCAN": "0.002 -0.001 0.002", "LAK": "0.002 -0.001 0.001", "HSE06": "0.002 -0.001 0.001"}, "isotropic_coupling_MHz": {"r²SCAN": 73.5, "LAK": 53.6, "HSE06": 57.5}, "principal_values_MHz": {"r²SCAN": [72.4, 72.9, 75.0], "LAK": [52.5, 53.0, 55.2], "HSE06": [56.6, 56.9, 59.0]}}], "ESR_pattern's_standard_deviation_mT": {"whole": {"r²SCAN": 64.3, "LAK": 66.6, "HSE06": 67.2}, "without_the_nucleus_that_adds_most": {"r²SCAN": 9.7, "LAK": 6.9, "HSE06": 7.3}}, "run_times": ["r²SCAN single point with spin, and hyperfine couplings, in VASP (161 atoms): 1,360 s on 16 vCPUs (Intel Xeon).", "LAK single point with spin, and hyperfine couplings, in VASP (161 atoms): 2,814 s on 16 vCPUs (Intel Xeon).", "HSE06 single point with spin, and hyperfine couplings, in VASP (161 atoms): 4,176 s on 32 vCPUs (AMD EPYC)."]}